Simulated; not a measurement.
{"formula": "YPtAl6", "space_group": "P4/mmm", "property": "plasma frequency and Fermi velocity", "method": {"name": "r²SCAN", "program": "The DFT code and BoltzTraP2 26.3.1", "known_error": "In our tests on 28 metals, its plasma frequencies missed the measured ones by 13% in the median and were mostly too high, most of all in the magnets Fe and FeSn, at 1.7 and 2.6 times the measured."}, "notes": ["BoltzTraP2 interpolated the bands from 354 irreducible k-points. The sums over the Fermi surface are at 300 K, without spin–orbit coupling. The plasma frequency is Drude's, unscreened. All electrons are taken to have one mean free path λ, which isn't calculated. Correlations that make electrons heavier are left out."], "structure": {"cell": {"a": 4.184, "c": 8.591}, "sites": [["Y", "1a", 0, 0, 0], ["Pt", "1b", 0, 0, 0.5], ["Al", "2h", 0.5, 0.5, 0.1445], ["Al", "4i", 0, 0.5, 0.3331]], "relaxed_in": "r²SCAN", "starting_structure": "a calculated one from the Alexandria database"}, "values": {"plasma_frequency_eV": 4.28, "rms_fermi_velocity_1e5_m_per_s": 8.31, "resistivity_times_mean_free_path_1e-16_ohm_m2": 23.7, "lowest_plasma_frequency_eV": 4.21, "highest_plasma_frequency_eV": 4.31, "resistivity_times_mean_free_path_along_best_axis_1e-16_ohm_m2": 22.4, "resistivity_times_mean_free_path_along_worst_axis_1e-16_ohm_m2": 24.5}, "ground_state": {"method": "r²SCAN", "program": "dft", "energy_above_hull_meV_per_atom": 58, "magnetic_order": "none"}, "notes_on_the_results": {"notes": ["The plasma frequency is 4.31 eV in the ab plane and 4.21 along c, with a root mean square of 4.28. On their own k-mesh, these sums have 0.19 states per eV and atom at the Fermi level.", "The resistivity times λ is 24.5 × 10⁻¹⁶ Ω m² in the ab plane and 22.4 along c, with a harmonic mean of 23.7."]}, "run_times": {"this_property": ["r²SCAN single point with band energies, 2 runs (8 atoms, 294 k-points): 10 s (bands at 60 k-points) and 11 s (bands at 140 k-points) on 4 vCPUs (AMD EPYC).", "r²SCAN single point with band energies, 3 runs (8 atoms, 294 k-points): from 7 s (bands at 354 k-points) to 8 s (bands at 320 k-points) on 16 vCPUs (AMD EPYC), summing to 23 s.", "BoltzTraP2, band interpolation and Boltzmann transport, 3 runs (8 atoms, 4 bands): from 8 s (140 irreducible k-points) to 11 s (60 irreducible k-points) on 4 vCPUs (Intel Xeon), summing to 27 s.", "Together these used 9.3 vCPU-minutes."]}}